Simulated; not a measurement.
{"formula": "Sr2ZnWO6", "space_group": "Fm-3m", "property": "spin–orbit splittings at the band edges", "method": {"name": "r²SCAN with spin–orbit coupling", "program": "dft", "known_error": "In our tests on 11 semiconductors with no atom heavier than tellurium, r²SCAN's split-off energies were typically 5% under the measured ones (in Carrier and Wei, arXiv:cond-mat/0403409), while its gaps are usually too narrow, and its spin splittings have had only one test against measurement (Sakano et al., arXiv:1205.3005)."}, "notes": ["The bands, and so the gap, were made self-consistent with spin–orbit coupling, with no atom moved.", "The crystal has an inversion, which with time reversal keeps every level twofold, so no band's spins are split.", "The remaining notes are on the crystal's structure and ground state.", "A real form can lie above another if it is made at high pressure or temperature. DFT can also misrank two forms, as r²SCAN puts rutile above anatase, and hcp Co above bcc.", "In a wide-gap oxide of Ti, V, Nb, Ta, Mo or W, the gap in r²SCAN is typically 0 to 15% below the measured edge of absorption, by our tests.", "With spin–orbit coupling a gap in r²SCAN is usually too narrow, so it needn't be nearer the real one than the gap without."], "structure": {"cell": {"a": 7.944}, "sites": [["Sr", "8c", 0.25, 0.25, 0.25], ["Zn", "4a", 0, 0, 0], ["W", "4b", 0.5, 0.5, 0.5], ["O", "24e", 0.2594, 0, 0]], "relaxed_in": "r²SCAN", "starting_structure": "a calculated one from the Materials Project"}, "values": {"r²SCAN_gap_without_the_coupling_eV": 3.28, "r²SCAN_gap_with_the_coupling_eV": 3.17, "valence_top_at": "L", "conduction_bottom_at": "X", "valence_spin_splitting_meV": 0, "valence_spin_splitting_coefficient_α_eV_Å": 0, "conduction_spin_splitting_meV": 0, "conduction_spin_splitting_coefficient_α_eV_Å": 0}, "ground_state": {"method": "r²SCAN", "program": "dft", "energy_above_hull_meV_per_atom": 12, "magnetic_order": "none"}, "notes_on_the_results": {"notes": ["Without the coupling, neither edge is a threefold level that lies clear of the other bands, so no split-off energy is given.", "The remaining notes are on the crystal's structure and ground state.", "The crystal lies 12 meV per atom above another structure of this formula, a measured one (COD 1563083) in space group P2_1/c."]}, "run_times": {"this_property": ["r²SCAN+SOC single point with band energies (10 atoms, 4×4×4 k-mesh, with a search for the band edges over many further k-points): 7 s on 16 vCPUs (AMD EPYC)."]}}